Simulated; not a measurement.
{"formula": "Ti2MnPdSb2", "space_group": "R3m", "property": "magnetic moments under pressure", "method": {"name": "r²SCAN, from cells of slightly less and more volume with the shape and atoms relaxed, at 0 K", "program": "dft", "known_error": "In our tests of r²SCAN on three strongly magnetic metals, the net moment's fall with pressure was within 12% of the measured one in two of them, but three times too small in YFe₂, and in 29 crystals whose d ln m/d ln V was 1 or more, another meta-GGA found no magnetic order in half, and typically differed by a factor of two in the rest."}, "notes": ["The values leave out spin–orbit coupling.", "The remaining notes are on the crystal's structure and ground state.", "r²SCAN can give a metal moments that are too large, or that the real one lacks, and can choose the wrong order."], "structure": {"cell": {"a": 4.338, "c": 21.234}, "sites": [["Ti", "3a", 0, 0, 0], ["Ti", "3a", 0, 0, 0.4941], ["Mn", "3a", 0, 0, 0.1204], ["Pd", "3a", 0, 0, 0.6239], ["Sb", "3a", 0, 0, 0.2428], ["Sb", "3a", 0, 0, 0.7504]], "relaxed_in": "r²SCAN", "starting_structure": "a calculated one, made by putting other elements into a structure from the Materials Project or the Crystallography Open Database and relaxing it with the learned potential PET-OMat"}, "values": {"log_moment_slope_with_log_volume": 2.76, "hydrostatic_bulk_modulus_GPa": 99.9}, "ground_state": {"method": "r²SCAN", "program": "dft", "energy_above_hull_meV_per_atom": 30, "magnetic_order": "antiferromagnetic"}, "notes_on_the_results": {"notes": ["With 2% less and more volume (steps of 0.02 in ln V), and the shape and atoms relaxed, in the same magnetic order, the pressure changes by +2.10 and −1.89 GPa, which is a bulk modulus of 99.9 GPa. Each 1% of volume changes a by 0.33% and c by 0.33%.", "The integral of the spin density's size, which is 0.81 μB per atom, changes by −5.60% when squeezed and by +5.43% when stretched, so d ln m/d ln V is 2.76."]}, "run_times": {"this_property": ["r²SCAN relaxation in a fixed cell, 5 runs (12 atoms, 432 k-points, spin-polarised): from 19 s (1 step) to 46 s (4 steps) on 16 vCPUs (AMD EPYC), summing to 2.6 min."]}}